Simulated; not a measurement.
{"formula": "Sc3TiP4", "space_group": "Cmmm", "property": "orbital make-up of the electronic states", "method": {"name": "r²SCAN, with Löwdin's projections of the states", "program": "our DFT code", "known_error": "In our tests on 61 crystals, our DFT code and VASP agreed within 0.05 eV on a centre and 1 point on a share nine times in ten, but another choice of orbitals often changes a share by 10 to 60% of itself, and typically moves a centre by 0.1 eV, or by 0.3 for an early metal's d and 0.7 for a metal's p."}, "notes": ["Our DFT code projects the states on free atoms' orbitals, made orthogonal by Löwdin's method, and our own script averages over energy, so counts and shares are approximate.", "A shell's centre is the mean energy of the middle 80% of its filled states, over all its element's atoms, and its marks are the means around their 10% and 90% points. Its count includes its share of the bonds, so a formally empty shell has one too.", "Energies are from the Fermi level, and states are counted down to −17 eV. A shell may have gaps between its marks, so its centre is a mean and needn't be a level. Weight in a distant band can pull a mark far out, and the centre too.", "Densities of states are of both spins, and are converged to about 5%, except beside narrow peaks and in dips. Those at the Fermi level are averaged over about 0.1 eV, so beside a steep edge they take in its tail.", "The rest of the states lies in shells that aren't named, such as most elements' outer s, or in no orbital, as between the atoms. Most metals' empty p shells aren't projected on, so their neighbours' counts and shares take in part of that weight.", "The d shell of Sc is wide enough to take in part of the neighbours' states, so its weight in the filled states and at the Fermi level can be too high."], "values": {"filled_shells": {"Sc 3d": {"electrons_per_atom": 1.9, "centre_eV": null, "lower_mark_eV": null, "upper_mark_eV": -1.2}, "Ti 3d": {"electrons_per_atom": 2.8, "centre_eV": -2.9, "lower_mark_eV": null, "upper_mark_eV": -0.6}, "P 3p": {"electrons_per_atom": 4.0, "centre_eV": -3.27, "lower_mark_eV": -4.9, "upper_mark_eV": -1.8}}, "states_at_the_fermi_level_per_eV_per_atom": 0.27, "mean_states_per_eV_per_atom_in_ranges_from_the_fermi_level": {"−1.5 to 0 eV": 0.16, "−0.3 to 0 eV": 0.22, "0 to 0.3 eV": 0.39, "0 to 1.5 eV": 0.63}, "shares_at_the_fermi_level_percent": {"Ti 3d": 44, "Sc 3d": 34, "P 3p": 16, "the rest": 6}, "states_at_the_fermi_level_per_eV_per_atom_of_its_element": {"Sc 3d": 0.24, "Ti 3d": 0.94, "P 3p": 0.087}}, "structure": {"cell": {"a": 7.405, "b": 10.439, "c": 3.688}, "sites": [["Sc", "2a", 0, 0, 0], ["Sc", "4f", 0.25, 0.25, 0.5], ["Ti", "2b", 0.5, 0, 0], ["P", "4h", 0.2603, 0, 0.5], ["P", "4i", 0, 0.2553, 0]], "relaxed_in": "r²SCAN", "starting_structure": "a calculated one from the Alexandria database"}, "ground_state": {"method": "r²SCAN", "program": "our DFT code", "energy_above_hull_meV_per_atom": 32, "magnetic_order": "none"}, "notes_on_the_results": {"notes": ["Part of Sc 3d lies far down, among the s bands, which pull its lower mark down to −8.2 eV, and can pull its centre too, which comes out at −3.12 eV, so neither is given as a value.", "Part of Ti 3d lies far down, among the s bands, which pull its lower mark down to −6.5 eV, so that isn't given as a value.", "Within 1.5 eV of the Fermi level the density of states, per eV and atom and averaged over about 0.1 eV, is highest (1.05) at the upper end of that range. Within 1.5 eV of the Fermi level it is lowest (0.11) at −0.80 eV."]}, "run_times": {"this_property": ["Our DFT code, r²SCAN single point with density of states (8 atoms, 360 k-points, 2,178-point k-mesh for the density of states): 17 s on 16 vCPUs (AMD EPYC)."]}}